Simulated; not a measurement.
{"material": "amorphous Al₀.₇Ti₀.₃O₁.₄₁N₀.₁₆ on GaN", "family": "amorphous insulators on GaN and silicon carbide", "design": {"channel": "GaN", "host": "Al", "guest": "Ti", "share": 0.3, "nitrogen": 0.1}, "what": "one periodic stack of amorphous Al₀.₇Ti₀.₃O₁.₄₁N₀.₁₆ and GaN(0001), with two interfaces", "formula": "Al35Ga120Ti15H18N129O78", "method": "Quenched from the melt with the learned potential PET-MAD, and partly relaxed in r²SCAN with the channel's inner planes held. The barriers use this stack's line-up, HSE06 edges for the channel, and dielectric-dependent PBE0 edges for the vibrating glass. The channel is two mirrored halves, whose backs are capped with hydrogen and face each other across a gap.", "check_against_measurements": {"summary": "Barriers for holes were compared with 18 photoemission values from three groups, mostly of simple oxides on GaN. A change of insulator within one group's values was 0.63 eV off, against 1.03 eV for predicting no change, but among the metal oxides alone it was hardly better than predicting no change. Barriers for electrons failed the same check (1.6 eV off, no better than no change), and oxynitrides, the interface's own dipole and the other properties are unchecked.", "properties": {"barrier for holes": {"bar": "missed, with an error in a change of 0.63 eV, where 0.5 was allowed and predicting no change gives 1.03", "least_change_taken_as_resolved": "0.65 eV"}}, "failed": {"barrier for electrons": "an error in a change of 1.63 eV, against a bar of 0.50 and 1.60 for predicting no change"}}, "known_limit": "Against 12 measured cases on GaN and SiC, ten of this method's conduction edges were within about 0.8 eV, as often high as low. MgO's was about 3 eV too low, and that of an oxide of Al and Ti 1.5 eV too high. So a change in the barrier for electrons between insulators was no better than predicting none.", "caveats": ["By our own rule, a cell is partly crystallised if its cations' strongest Bragg peak is over half a perfect crystal's. Glassy ones have 0.15 to 0.4 of it, and some lie between.", "The hybrid's gaps of these glasses can miss those of real films by about 2 eV either way. Silica's is 9.9 eV against a measured 8.9 (Afanas'ev and Stesmans, 2000), and MgO's barriers on GaN are 2.3 eV for holes and 0.1 for electrons, against a measured 1.2 and 2.8 (Supardan and colleagues, 2019)."], "why_null": "On GaN, this method put the conduction edge about 3 eV too low for MgO, and 1.5 eV too high for an oxide of Al and Ti, so it gives no barrier for electrons for insulators like those.", "against_photoemission": "This very pair wasn't compared. In the check's Al₀.₆₄Ti₀.₃₆O₁.₆₈ on GaN, the insulator's conduction edge over the channel's valence edge is 1.55 eV above one group's measured value, and the barrier for holes is 0.66 eV above one group's measured value. Nitrogen moves the valence edge, and this design may miss by another amount.", "quench_ps": 13.8, "partly_crystallised": false, "strongest_bragg_peak_of_the_cations": 0.2, "barriers_ev": {"electrons": null, "holes": 0.58}, "r2scan_gap_at_one_k_point_ev": 1.799, "largest_force_left_ev_angstrom": 0.059, "structure_from_learned_potential": {"lattice_angstrom": [[9.567, 5.524, 0.0], [-9.567, 5.524, 0.0], [0.0, 0.0, 45.461]], "sites_fractional": [["Ga", 0.9969, 0.5066, 0.6165], ["Ga", 0.1693, 0.8389, 0.6163], ["Ga", 0.0058, 0.0022, 0.6212], ["Ga", 0.1648, 0.3333, 0.6152], ["Ga", 0.3332, 0.6658, 0.6148], ["Ga", 0.3364, 0.1711, 0.6148], ["Ga", 0.5001, 0.5019, 0.6163], ["Ga", 0.6652, 0.8319, 0.6161], ["Ga", 0.5104, 0.0056, 0.616], ["Ga", 0.6692, 0.3379, 0.6137], ["Ga", 0.8353, 0.6772, 0.6191], ["Ga", 0.8399, 0.1816, 0.6163], ["N", 0.168, 0.6707, 0.6035], ["N", 0.3402, 0.0033, 0.6035], ["N", 0.1668, 0.1662, 0.6027], ["N", 0.3354, 0.5015, 0.602], ["N", 0.4996, 0.8343, 0.602], ["N", 0.5009, 0.3373, 0.602], ["N", 0.6655, 0.6663, 0.6026], ["N", 0.8372, 0.0056, 0.6062], ["N", 0.6696, 0.1716, 0.6014], ["N", 0.8321, 0.5087, 0.6023], ["N", 0.004, 0.8396, 0.6031], ["N", 0.0031, 0.3437, 0.6018], ["Ga", 0.1664, 0.6669, 0.5599], ["Ga", 0.3343, 0.9999, 0.56], ["Ga", 0.1658, 0.1656, 0.56], ["Ga", 0.3339, 0.4999, 0.5594], ["Ga", 0.5, 0.8333, 0.5594], ["Ga", 0.4998, 0.3341, 0.5592], ["Ga", 0.6669, 0.6661, 0.5599], ["Ga", 0.835, 0.0009, 0.5612], ["Ga", 0.667, 0.167, 0.5591], ["Ga", 0.8336, 0.5022, 0.5597], ["Ga", 1.0, 0.8344, 0.5605], ["Ga", 0.0004, 0.3349, 0.5594], ["N", 0.0, 0.5, 0.546], ["N", 0.1667, 0.8333, 0.546], ["N", 0.0, 0.0, 0.546], ["N", 0.1667, 0.3333, 0.546], ["N", 0.3333, 0.6667, 0.546], ["N", 0.3333, 0.1667, 0.546], ["N", 0.5, 0.5, 0.546], ["N", 0.6667, 0.8333, 0.546], ["N", 0.5, 0.0, 0.546], ["N", 0.6667, 0.3333, 0.546], ["N", 0.8333, 0.6667, 0.546], ["N", 0.8333, 0.1667, 0.546], ["Ga", 0.0, 0.5, 0.5029], ["Ga", 0.1667, 0.8333, 0.5029], ["Ga", 0.0, 0.0, 0.5029], ["Ga", 0.1667, 0.3333, 0.5029], ["Ga", 0.3333, 0.6667, 0.5029], ["Ga", 0.3333, 0.1667, 0.5029], ["Ga", 0.5, 0.5, 0.5029], ["Ga", 0.6667, 0.8333, 0.5029], ["Ga", 0.5, 0.0, 0.5029], ["Ga", 0.6667, 0.3333, 0.5029], ["Ga", 0.8333, 0.6667, 0.5029], ["Ga", 0.8333, 0.1667, 0.5029], ["N", 0.1667, 0.6667, 0.4888], ["N", 0.3333, 1.0, 0.4888], ["N", 0.1667, 0.1667, 0.4888], ["N", 0.3333, 0.5, 0.4888], ["N", 0.5, 0.8333, 0.4888], ["N", 0.5, 0.3333, 0.4888], ["N", 0.6667, 0.6667, 0.4888], ["N", 0.8333, 1.0, 0.4888], ["N", 0.6667, 0.1667, 0.4888], ["N", 0.8333, 0.5, 0.4888], ["N", 0.0, 0.8333, 0.4888], ["N", 1.0, 0.3333, 0.4888], ["Ga", 0.1667, 0.6667, 0.4458], ["Ga", 0.3333, 1.0, 0.4458], ["Ga", 0.1667, 0.1667, 0.4458], ["Ga", 0.3333, 0.5, 0.4458], ["Ga", 0.5, 0.8333, 0.4458], ["Ga", 0.5, 0.3333, 0.4458], ["Ga", 0.6667, 0.6667, 0.4458], ["Ga", 0.8333, 1.0, 0.4458], ["Ga", 0.6667, 0.1667, 0.4458], ["Ga", 0.8333, 0.5, 0.4458], ["Ga", 0.0, 0.8333, 0.4458], ["Ga", 1.0, 0.3333, 0.4458], ["N", 0.0, 0.5, 0.4317], ["N", 0.1667, 0.8333, 0.4317], ["N", 0.0, 0.0, 0.4317], ["N", 0.1667, 0.3333, 0.4317], ["N", 0.3333, 0.6667, 0.4317], ["N", 0.3333, 0.1667, 0.4317], ["N", 0.5, 0.5, 0.4317], ["N", 0.6667, 0.8333, 0.4317], ["N", 0.5, 0.0, 0.4317], ["N", 0.6667, 0.3333, 0.4317], ["N", 0.8333, 0.6667, 0.4317], ["N", 0.8333, 0.1667, 0.4317], ["Ga", 0.0, 0.5, 0.3887], ["Ga", 0.1667, 0.8333, 0.3887], ["Ga", 0.0, 0.0, 0.3887], ["Ga", 0.1667, 0.3333, 0.3887], ["Ga", 0.3333, 0.6667, 0.3887], ["Ga", 0.3333, 0.1667, 0.3887], ["Ga", 0.5, 0.5, 0.3887], ["Ga", 0.6667, 0.8333, 0.3887], ["Ga", 0.5, 0.0, 0.3887], ["Ga", 0.6667, 0.3333, 0.3887], ["Ga", 0.8333, 0.6667, 0.3887], ["Ga", 0.8333, 0.1667, 0.3887], ["N", 0.1667, 0.6667, 0.3746], ["N", 0.3333, 1.0, 0.3746], ["N", 0.1667, 0.1667, 0.3746], ["N", 0.3333, 0.5, 0.3746], ["N", 0.5, 0.8333, 0.3746], ["N", 0.5, 0.3333, 0.3746], ["N", 0.6667, 0.6667, 0.3746], ["N", 0.8333, 1.0, 0.3746], ["N", 0.6667, 0.1667, 0.3746], ["N", 0.8333, 0.5, 0.3746], ["N", 0.0, 0.8333, 0.3746], ["N", 1.0, 0.3333, 0.3746], ["H", 0.3333, 1.0, 0.3521], ["H", 0.1667, 0.1667, 0.3521], ["H", 0.3333, 0.5, 0.3521], ["H", 0.5, 0.8333, 0.3521], ["H", 0.6667, 0.6667, 0.3521], ["H", 0.6667, 0.1667, 0.3521], ["H", 0.8333, 0.5, 0.3521], ["H", 0.0, 0.8333, 0.3521], ["H", 1.0, 0.3333, 0.3521], ["Ga", 0.0018, 0.4915, 0.0007], ["Ga", 0.1692, 0.8264, 0.9991], ["Ga", 0.004, 0.9965, 0.0006], ["Ga", 0.1666, 0.326, 0.0015], ["Ga", 0.3358, 0.6672, 0.0012], ["Ga", 0.3363, 0.165, 0.0013], ["Ga", 0.5044, 0.5035, 0.9985], ["Ga", 0.6752, 0.8389, 0.999], ["Ga", 0.502, 0.9991, 0.9971], ["Ga", 0.6674, 0.3386, 0.0012], ["Ga", 0.8386, 0.6622, 0.0009], ["Ga", 0.8352, 0.1662, 0.9996], ["N", 0.1667, 0.6599, 0.0147], ["N", 0.3343, 0.9943, 0.0133], ["N", 0.1694, 0.161, 0.0151], ["N", 0.3351, 0.4977, 0.0129], ["N", 0.5056, 0.8357, 0.0139], ["N", 0.4993, 0.3369, 0.0148], ["N", 0.6725, 0.6686, 0.0133], ["N", 0.8392, 0.0027, 0.0142], ["N", 0.6669, 0.1678, 0.0129], ["N", 0.8378, 0.4968, 0.0151], ["N", 0.0043, 0.8293, 0.0139], ["N", 0.0007, 0.3282, 0.0148], ["Ga", 0.1665, 0.6659, 0.0573], ["Ga", 0.3337, 0.9986, 0.0565], ["Ga", 0.1671, 0.1656, 0.0576], ["Ga", 0.3341, 0.4998, 0.0567], ["Ga", 0.5014, 0.8347, 0.0567], ["Ga", 0.4997, 0.3342, 0.0574], ["Ga", 0.6672, 0.667, 0.0566], ["Ga", 0.834, 0.0004, 0.057], ["Ga", 0.6662, 0.1663, 0.0564], ["Ga", 0.834, 0.4995, 0.0576], ["Ga", 0.001, 0.8329, 0.057], ["Ga", 0.9996, 0.3325, 0.0575], ["N", 0.0, 0.5, 0.0712], ["N", 0.1667, 0.8333, 0.0712], ["N", 0.0, 0.0, 0.0712], ["N", 0.1667, 0.3333, 0.0712], ["N", 0.3333, 0.6667, 0.0712], ["N", 0.3333, 0.1667, 0.0712], ["N", 0.5, 0.5, 0.0712], ["N", 0.6667, 0.8333, 0.0712], ["N", 0.5, 0.0, 0.0712], ["N", 0.6667, 0.3333, 0.0712], ["N", 0.8333, 0.6667, 0.0712], ["N", 0.8333, 0.1667, 0.0712], ["Ga", 0.0, 0.5, 0.1143], ["Ga", 0.1667, 0.8333, 0.1143], ["Ga", 0.0, 0.0, 0.1143], ["Ga", 0.1667, 0.3333, 0.1143], ["Ga", 0.3333, 0.6667, 0.1143], ["Ga", 0.3333, 0.1667, 0.1143], ["Ga", 0.5, 0.5, 0.1143], ["Ga", 0.6667, 0.8333, 0.1143], ["Ga", 0.5, 0.0, 0.1143], ["Ga", 0.6667, 0.3333, 0.1143], ["Ga", 0.8333, 0.6667, 0.1143], ["Ga", 0.8333, 0.1667, 0.1143], ["N", 0.1667, 0.6667, 0.1283], ["N", 0.3333, 1.0, 0.1283], ["N", 0.1667, 0.1667, 0.1283], ["N", 0.3333, 0.5, 0.1283], ["N", 0.5, 0.8333, 0.1283], ["N", 0.5, 0.3333, 0.1283], ["N", 0.6667, 0.6667, 0.1283], ["N", 0.8333, 1.0, 0.1283], ["N", 0.6667, 0.1667, 0.1283], ["N", 0.8333, 0.5, 0.1283], ["N", 0.0, 0.8333, 0.1283], ["N", 1.0, 0.3333, 0.1283], ["Ga", 0.1667, 0.6667, 0.1714], ["Ga", 0.3333, 1.0, 0.1714], ["Ga", 0.1667, 0.1667, 0.1714], ["Ga", 0.3333, 0.5, 0.1714], ["Ga", 0.5, 0.8333, 0.1714], ["Ga", 0.5, 0.3333, 0.1714], ["Ga", 0.6667, 0.6667, 0.1714], ["Ga", 0.8333, 1.0, 0.1714], ["Ga", 0.6667, 0.1667, 0.1714], ["Ga", 0.8333, 0.5, 0.1714], ["Ga", 0.0, 0.8333, 0.1714], ["Ga", 1.0, 0.3333, 0.1714], ["N", 0.0, 0.5, 0.1855], ["N", 0.1667, 0.8333, 0.1855], ["N", 0.0, 0.0, 0.1855], ["N", 0.1667, 0.3333, 0.1855], ["N", 0.3333, 0.6667, 0.1855], ["N", 0.3333, 0.1667, 0.1855], ["N", 0.5, 0.5, 0.1855], ["N", 0.6667, 0.8333, 0.1855], ["N", 0.5, 0.0, 0.1855], ["N", 0.6667, 0.3333, 0.1855], ["N", 0.8333, 0.6667, 0.1855], ["N", 0.8333, 0.1667, 0.1855], ["Ga", 0.0, 0.5, 0.2285], ["Ga", 0.1667, 0.8333, 0.2285], ["Ga", 0.0, 0.0, 0.2285], ["Ga", 0.1667, 0.3333, 0.2285], ["Ga", 0.3333, 0.6667, 0.2285], ["Ga", 0.3333, 0.1667, 0.2285], ["Ga", 0.5, 0.5, 0.2285], ["Ga", 0.6667, 0.8333, 0.2285], ["Ga", 0.5, 0.0, 0.2285], ["Ga", 0.6667, 0.3333, 0.2285], ["Ga", 0.8333, 0.6667, 0.2285], ["Ga", 0.8333, 0.1667, 0.2285], ["N", 0.1667, 0.6667, 0.2426], ["N", 0.3333, 1.0, 0.2426], ["N", 0.1667, 0.1667, 0.2426], ["N", 0.3333, 0.5, 0.2426], ["N", 0.5, 0.8333, 0.2426], ["N", 0.5, 0.3333, 0.2426], ["N", 0.6667, 0.6667, 0.2426], ["N", 0.8333, 1.0, 0.2426], ["N", 0.6667, 0.1667, 0.2426], ["N", 0.8333, 0.5, 0.2426], ["N", 0.0, 0.8333, 0.2426], ["N", 1.0, 0.3333, 0.2426], ["H", 0.3333, 1.0, 0.265], ["H", 0.1667, 0.1667, 0.265], ["H", 0.3333, 0.5, 0.265], ["H", 0.5, 0.8333, 0.265], ["H", 0.6667, 0.6667, 0.265], ["H", 0.6667, 0.1667, 0.265], ["H", 0.8333, 0.5, 0.265], ["H", 0.0, 0.8333, 0.265], ["H", 1.0, 0.3333, 0.265], ["N", 0.6641, 0.173, 0.8086], ["O", 0.8535, 0.7627, 0.7621], ["Al", 0.3613, 0.9761, 0.8798], ["O", 0.7585, 0.6985, 0.9163], ["Ti", 0.1121, 0.0074, 0.8561], ["Al", 0.4257, 0.2621, 0.8845], ["O", 0.9222, 0.9998, 0.9123], ["O", 0.4647, 0.4637, 0.6593], ["O", 0.573, 0.389, 0.911], ["O", 0.7083, 0.0332, 0.9022], ["Al", 0.4892, 0.8149, 0.6705], ["Al", 0.6691, 0.5267, 0.9393], ["Al", 0.6854, 0.1675, 0.7412], ["O", 0.3307, 0.0091, 0.7033], ["O", 0.5352, 0.5561, 0.9568], ["Al", 0.7923, 0.3456, 0.7951], ["O", 0.0064, 0.8326, 0.8756], ["Ti", 0.0793, 0.1503, 0.9344], ["Ti", 0.3897, 0.8298, 0.8325], ["Al", 0.1595, 0.291, 0.882], ["N", 0.9801, 0.4201, 0.807], ["Al", 0.3438, 0.6697, 0.773], ["O", 0.2417, 0.8292, 0.8533], ["Al", 0.7274, 0.0898, 0.6761], ["Al", 0.1217, 0.4056, 0.7895], ["Al", 0.7008, 0.5627, 0.8292], ["O", 0.7923, 0.4966, 0.8091], ["Ti", 0.5118, 0.3307, 0.675], ["N", 0.1951, 0.5123, 0.7561], ["O", 0.4395, 0.2314, 0.7831], ["O", 0.2694, 0.4809, 0.7061], ["O", 0.9445, 0.9848, 0.7282], ["Ti", 0.7365, 0.3965, 0.8857], ["Al", 0.0995, 0.728, 0.8804], ["O", 0.7875, 0.0795, 0.8444], ["O", 0.1955, 0.1314, 0.7053], ["O", 0.2839, 0.4206, 0.8044], ["O", 0.7693, 0.0966, 0.7598], ["Al", 0.6654, 0.1533, 0.851], ["O", 0.4319, 0.1219, 0.9065], ["O", 0.5111, 0.7045, 0.7624], ["O", 0.3615, 0.6911, 0.9609], ["O", 0.2943, 0.6618, 0.8102], ["Al", 0.8474, 0.0349, 0.8795], ["O", 0.5221, 0.4962, 0.8209], ["O", 0.1559, 0.4194, 0.858], ["Ti", 0.3811, 0.9045, 0.7249], ["Ti", 0.7311, 0.0269, 0.805], ["Al", 0.0003, 0.8689, 0.739], ["O", 0.9618, 0.5468, 0.6551], ["O", 0.4974, 0.2874, 0.7141], ["O", 0.7358, 0.3349, 0.7566], ["O", 0.9969, 0.9733, 0.96], ["Al", 0.2132, 0.8699, 0.7822], ["Al", 0.7598, 0.8088, 0.6784], ["O", 0.8369, 0.2391, 0.6546], ["Al", 0.57, 0.8541, 0.8811], ["O", 0.2224, 0.2094, 0.9091], ["Ti", 0.6575, 0.6905, 0.7495], ["O", 0.3463, 0.6558, 0.6565], ["O", 0.5098, 0.8772, 0.7066], ["O", 0.6828, 0.7192, 0.7108], ["Al", 0.929, 0.0981, 0.755], ["O", 0.446, 0.6911, 0.856], ["O", 0.8509, 0.6389, 0.96], ["O", 0.5632, 0.8872, 0.8076], ["O", 0.8235, 0.0006, 0.6805], ["O", 0.3525, 0.3728, 0.8684], ["Ti", 0.842, 0.394, 0.6839], ["O", 0.3568, 0.1642, 0.9611], ["O", 0.9914, 0.4741, 0.9589], ["O", 0.1291, 0.2759, 0.9631], ["N", 0.6854, 0.857, 0.9568], ["O", 0.5838, 0.267, 0.8639], ["O", 0.6402, 0.3673, 0.9621], ["O", 0.0651, 0.2475, 0.7708], ["O", 0.657, 0.3408, 0.6547], ["O", 0.0253, 0.592, 0.8517], ["Al", 0.6748, 0.0122, 0.9405], ["N", 0.5896, 0.5015, 0.7584], ["O", 0.0027, 0.4993, 0.7052], ["Al", 0.1737, 0.5609, 0.7197], ["O", 0.7415, 0.5562, 0.8673], ["O", 0.8701, 0.9843, 0.789], ["O", 0.0061, 0.7771, 0.708], ["N", 0.5055, 0.0067, 0.9538], ["O", 0.5616, 0.9902, 0.6552], ["O", 0.4779, 0.7786, 0.9144], ["O", 0.3057, 0.3055, 0.7496], ["Al", 0.3119, 0.4828, 0.6698], ["Ti", 0.5077, 0.1908, 0.9421], ["Al", 0.809, 0.7398, 0.876], ["O", 0.3637, 0.1723, 0.6562], ["Al", 0.003, 0.6341, 0.9448], ["O", 0.7489, 0.4669, 0.7023], ["O", 0.299, 0.0941, 0.8635], ["O", 0.8289, 0.3192, 0.8621], ["Ti", 0.9242, 0.8497, 0.801], ["N", 0.8121, 0.7517, 0.8294], ["O", 0.049, 0.7432, 0.7944], ["Al", 0.2175, 0.0284, 0.6761], ["O", 0.9864, 0.609, 0.9074], ["O", 0.7252, 0.201, 0.7038], ["O", 0.301, 0.7982, 0.759], ["O", 0.0216, 0.2333, 0.7166], ["Ti", 0.3069, 0.1394, 0.7367], ["O", 0.172, 0.856, 0.6577], ["O", 0.0251, 0.2772, 0.9107], ["Al", 0.0107, 0.096, 0.6949], ["Al", 0.1757, 0.3449, 0.7374], ["Al", 0.9829, 0.5915, 0.8143], ["Al", 0.3428, 0.8238, 0.9386], ["Ti", 0.4347, 0.3928, 0.7831], ["O", 0.1675, 0.3468, 0.6542], ["O", 0.8426, 0.7443, 0.6559], ["O", 0.7762, 0.3247, 0.918], ["Ti", 0.0685, 0.6996, 0.6838], ["O", 0.8239, 0.1653, 0.9578], ["O", 0.0969, 0.9827, 0.818], ["O", 0.7285, 0.847, 0.8739], ["O", 0.2604, 0.8355, 0.9056], ["O", 0.1661, 0.7765, 0.9592], ["Al", 0.4964, 0.11, 0.7904], ["O", 0.6176, 0.7825, 0.6555], ["O", 0.36, 0.9572, 0.8052], ["Ti", 0.3646, 0.5105, 0.8414], ["O", 0.0366, 0.1228, 0.8638], ["N", 0.512, 0.972, 0.8619], ["O", 0.5031, 0.0697, 0.7504], ["O", 0.2306, 0.728, 0.7036], ["Al", 0.9181, 0.3197, 0.9347], ["Al", 0.8395, 0.8597, 0.9379], ["Al", 0.5166, 0.7036, 0.9447], ["O", 0.0635, 0.0336, 0.6608], ["Al", 0.6523, 0.4107, 0.7357], ["Al", 0.0012, 0.4201, 0.8485], ["N", 0.1798, 0.9734, 0.755]]}, "structure_after_r2scan": {"lattice_angstrom": [[9.567, 5.524, 0.0], [-9.567, 5.524, 0.0], [0.0, 0.0, 45.461]], "sites_fractional": [["Ga", 0.9942, 0.5036, 0.617], ["Ga", 0.1663, 0.8367, 0.6169], ["Ga", 0.0043, 0.0019, 0.621], ["Ga", 0.1634, 0.331, 0.6154], ["Ga", 0.3303, 0.6625, 0.6153], ["Ga", 0.3355, 0.1695, 0.6163], ["Ga", 0.4977, 0.4998, 0.6175], ["Ga", 0.6623, 0.8289, 0.6164], ["Ga", 0.5083, 0.0021, 0.6168], ["Ga", 0.6665, 0.3353, 0.6139], ["Ga", 0.8326, 0.6738, 0.6193], ["Ga", 0.8376, 0.1789, 0.6169], ["N", 0.1654, 0.6685, 0.6039], ["N", 0.3383, 0.0012, 0.6041], ["N", 0.1666, 0.1644, 0.6028], ["N", 0.3341, 0.4996, 0.6021], ["N", 0.497, 0.8313, 0.6022], ["N", 0.4985, 0.3358, 0.6023], ["N", 0.6635, 0.6639, 0.6028], ["N", 0.8345, 0.0033, 0.6062], ["N", 0.6673, 0.1685, 0.6017], ["N", 0.8304, 0.5062, 0.6024], ["N", 0.001, 0.8373, 0.6033], ["N", 0.0007, 0.3411, 0.6021], ["Ga", 0.1661, 0.6668, 0.5602], ["Ga", 0.3342, 0.0, 0.5604], ["Ga", 0.1661, 0.1655, 0.5602], ["Ga", 0.3341, 0.4998, 0.5596], ["Ga", 0.4997, 0.8331, 0.5597], ["Ga", 0.4994, 0.3341, 0.5596], ["Ga", 0.6665, 0.6655, 0.5602], ["Ga", 0.8346, 0.0006, 0.5614], ["Ga", 0.6667, 0.1665, 0.5594], ["Ga", 0.8334, 0.502, 0.5599], ["Ga", 0.9995, 0.8341, 0.5607], ["Ga", 0.0, 0.3347, 0.5597], ["N", 0.0, 0.5, 0.546], ["N", 0.1667, 0.8333, 0.546], ["N", 0.0, 0.0, 0.546], ["N", 0.1667, 0.3333, 0.546], ["N", 0.3333, 0.6667, 0.546], ["N", 0.3333, 0.1667, 0.546], ["N", 0.5, 0.5, 0.546], ["N", 0.6667, 0.8333, 0.546], ["N", 0.5, 0.0, 0.546], ["N", 0.6667, 0.3333, 0.546], ["N", 0.8333, 0.6667, 0.546], ["N", 0.8333, 0.1667, 0.546], ["Ga", 0.0, 0.5, 0.5029], ["Ga", 0.1667, 0.8333, 0.5029], ["Ga", 0.0, 0.0, 0.5029], ["Ga", 0.1667, 0.3333, 0.5029], ["Ga", 0.3333, 0.6667, 0.5029], ["Ga", 0.3333, 0.1667, 0.5029], ["Ga", 0.5, 0.5, 0.5029], ["Ga", 0.6667, 0.8333, 0.5029], ["Ga", 0.5, 0.0, 0.5029], ["Ga", 0.6667, 0.3333, 0.5029], ["Ga", 0.8333, 0.6667, 0.5029], ["Ga", 0.8333, 0.1667, 0.5029], ["N", 0.1667, 0.6667, 0.4888], ["N", 0.3333, 1.0, 0.4888], ["N", 0.1667, 0.1667, 0.4888], ["N", 0.3333, 0.5, 0.4888], ["N", 0.5, 0.8333, 0.4888], ["N", 0.5, 0.3333, 0.4888], ["N", 0.6667, 0.6667, 0.4888], ["N", 0.8333, 1.0, 0.4888], ["N", 0.6667, 0.1667, 0.4888], ["N", 0.8333, 0.5, 0.4888], ["N", 0.0, 0.8333, 0.4888], ["N", 1.0, 0.3333, 0.4888], ["Ga", 0.1667, 0.6667, 0.4458], ["Ga", 0.3333, 1.0, 0.4458], ["Ga", 0.1667, 0.1667, 0.4458], ["Ga", 0.3333, 0.5, 0.4458], ["Ga", 0.5, 0.8333, 0.4458], ["Ga", 0.5, 0.3333, 0.4458], ["Ga", 0.6667, 0.6667, 0.4458], ["Ga", 0.8333, 1.0, 0.4458], ["Ga", 0.6667, 0.1667, 0.4458], ["Ga", 0.8333, 0.5, 0.4458], ["Ga", 0.0, 0.8333, 0.4458], ["Ga", 1.0, 0.3333, 0.4458], ["N", 0.0, 0.5, 0.4317], ["N", 0.1667, 0.8333, 0.4317], ["N", 0.0, 0.0, 0.4317], ["N", 0.1667, 0.3333, 0.4317], ["N", 0.3333, 0.6667, 0.4317], ["N", 0.3333, 0.1667, 0.4317], ["N", 0.5, 0.5, 0.4317], ["N", 0.6667, 0.8333, 0.4317], ["N", 0.5, 0.0, 0.4317], ["N", 0.6667, 0.3333, 0.4317], ["N", 0.8333, 0.6667, 0.4317], ["N", 0.8333, 0.1667, 0.4317], ["Ga", 0.0, 0.5, 0.3887], ["Ga", 0.1667, 0.8333, 0.3887], ["Ga", 0.0, 0.0, 0.3887], ["Ga", 0.1667, 0.3333, 0.3887], ["Ga", 0.3333, 0.6667, 0.3887], ["Ga", 0.3333, 0.1667, 0.3887], ["Ga", 0.5, 0.5, 0.3887], ["Ga", 0.6667, 0.8333, 0.3887], ["Ga", 0.5, 0.0, 0.3887], ["Ga", 0.6667, 0.3333, 0.3887], ["Ga", 0.8333, 0.6667, 0.3887], ["Ga", 0.8333, 0.1667, 0.3887], ["N", 0.1667, 0.6667, 0.3746], ["N", 0.3333, 1.0, 0.3746], ["N", 0.1667, 0.1667, 0.3746], ["N", 0.3333, 0.5, 0.3746], ["N", 0.5, 0.8333, 0.3746], ["N", 0.5, 0.3333, 0.3746], ["N", 0.6667, 0.6667, 0.3746], ["N", 0.8333, 1.0, 0.3746], ["N", 0.6667, 0.1667, 0.3746], ["N", 0.8333, 0.5, 0.3746], ["N", 0.0, 0.8333, 0.3746], ["N", 1.0, 0.3333, 0.3746], ["H", 0.3333, 1.0, 0.3521], ["H", 0.1667, 0.1667, 0.3521], ["H", 0.3333, 0.5, 0.3521], ["H", 0.5, 0.8333, 0.3521], ["H", 0.6667, 0.6667, 0.3521], ["H", 0.6667, 0.1667, 0.3521], ["H", 0.8333, 0.5, 0.3521], ["H", 0.0, 0.8333, 0.3521], ["H", 1.0, 0.3333, 0.3521], ["Ga", 0.9992, 0.4919, 0.0008], ["Ga", 0.1667, 0.8267, 0.9995], ["Ga", 0.0021, 0.9974, 0.0004], ["Ga", 0.1651, 0.3264, 0.0015], ["Ga", 0.3333, 0.6676, 0.0017], ["Ga", 0.3351, 0.1655, 0.0015], ["Ga", 0.5019, 0.5036, 0.9989], ["Ga", 0.6722, 0.839, 0.999], ["Ga", 0.4996, 0.9995, 0.997], ["Ga", 0.6655, 0.3398, 0.001], ["Ga", 0.8364, 0.6638, 0.0011], ["Ga", 0.8333, 0.1668, 0.9994], ["N", 0.1641, 0.6599, 0.0149], ["N", 0.3326, 0.9946, 0.0136], ["N", 0.1678, 0.1612, 0.0152], ["N", 0.333, 0.498, 0.0132], ["N", 0.5036, 0.8363, 0.0142], ["N", 0.4978, 0.3375, 0.0151], ["N", 0.6703, 0.6689, 0.0136], ["N", 0.8372, 0.0034, 0.0141], ["N", 0.6655, 0.169, 0.0128], ["N", 0.8359, 0.4981, 0.0151], ["N", 0.0026, 0.8307, 0.0141], ["N", 0.999, 0.3287, 0.0147], ["Ga", 0.1661, 0.6658, 0.0574], ["Ga", 0.3336, 0.9987, 0.0566], ["Ga", 0.1668, 0.1655, 0.0575], ["Ga", 0.3338, 0.4997, 0.0568], ["Ga", 0.5013, 0.8349, 0.0567], ["Ga", 0.4996, 0.3344, 0.0574], ["Ga", 0.667, 0.6673, 0.0566], ["Ga", 0.8337, 0.0005, 0.0569], ["Ga", 0.666, 0.1664, 0.0562], ["Ga", 0.8337, 0.4997, 0.0575], ["Ga", 0.0008, 0.8332, 0.057], ["Ga", 0.9993, 0.3325, 0.0573], ["N", 0.0, 0.5, 0.0712], ["N", 0.1667, 0.8333, 0.0712], ["N", 0.0, 0.0, 0.0712], ["N", 0.1667, 0.3333, 0.0712], ["N", 0.3333, 0.6667, 0.0712], ["N", 0.3333, 0.1667, 0.0712], ["N", 0.5, 0.5, 0.0712], ["N", 0.6667, 0.8333, 0.0712], ["N", 0.5, 0.0, 0.0712], ["N", 0.6667, 0.3333, 0.0712], ["N", 0.8333, 0.6667, 0.0712], ["N", 0.8333, 0.1667, 0.0712], ["Ga", 0.0, 0.5, 0.1143], ["Ga", 0.1667, 0.8333, 0.1143], ["Ga", 0.0, 0.0, 0.1143], ["Ga", 0.1667, 0.3333, 0.1143], ["Ga", 0.3333, 0.6667, 0.1143], ["Ga", 0.3333, 0.1667, 0.1143], ["Ga", 0.5, 0.5, 0.1143], ["Ga", 0.6667, 0.8333, 0.1143], ["Ga", 0.5, 0.0, 0.1143], ["Ga", 0.6667, 0.3333, 0.1143], ["Ga", 0.8333, 0.6667, 0.1143], ["Ga", 0.8333, 0.1667, 0.1143], ["N", 0.1667, 0.6667, 0.1283], ["N", 0.3333, 1.0, 0.1283], ["N", 0.1667, 0.1667, 0.1283], ["N", 0.3333, 0.5, 0.1283], ["N", 0.5, 0.8333, 0.1283], ["N", 0.5, 0.3333, 0.1283], ["N", 0.6667, 0.6667, 0.1283], ["N", 0.8333, 1.0, 0.1283], ["N", 0.6667, 0.1667, 0.1283], ["N", 0.8333, 0.5, 0.1283], ["N", 0.0, 0.8333, 0.1283], ["N", 1.0, 0.3333, 0.1283], ["Ga", 0.1667, 0.6667, 0.1714], ["Ga", 0.3333, 1.0, 0.1714], ["Ga", 0.1667, 0.1667, 0.1714], ["Ga", 0.3333, 0.5, 0.1714], ["Ga", 0.5, 0.8333, 0.1714], ["Ga", 0.5, 0.3333, 0.1714], ["Ga", 0.6667, 0.6667, 0.1714], ["Ga", 0.8333, 1.0, 0.1714], ["Ga", 0.6667, 0.1667, 0.1714], ["Ga", 0.8333, 0.5, 0.1714], ["Ga", 0.0, 0.8333, 0.1714], ["Ga", 1.0, 0.3333, 0.1714], ["N", 0.0, 0.5, 0.1855], ["N", 0.1667, 0.8333, 0.1855], ["N", 0.0, 0.0, 0.1855], ["N", 0.1667, 0.3333, 0.1855], ["N", 0.3333, 0.6667, 0.1855], ["N", 0.3333, 0.1667, 0.1855], ["N", 0.5, 0.5, 0.1855], ["N", 0.6667, 0.8333, 0.1855], ["N", 0.5, 0.0, 0.1855], ["N", 0.6667, 0.3333, 0.1855], ["N", 0.8333, 0.6667, 0.1855], ["N", 0.8333, 0.1667, 0.1855], ["Ga", 0.0, 0.5, 0.2285], ["Ga", 0.1667, 0.8333, 0.2285], ["Ga", 0.0, 0.0, 0.2285], ["Ga", 0.1667, 0.3333, 0.2285], ["Ga", 0.3333, 0.6667, 0.2285], ["Ga", 0.3333, 0.1667, 0.2285], ["Ga", 0.5, 0.5, 0.2285], ["Ga", 0.6667, 0.8333, 0.2285], ["Ga", 0.5, 0.0, 0.2285], ["Ga", 0.6667, 0.3333, 0.2285], ["Ga", 0.8333, 0.6667, 0.2285], ["Ga", 0.8333, 0.1667, 0.2285], ["N", 0.1667, 0.6667, 0.2426], ["N", 0.3333, 1.0, 0.2426], ["N", 0.1667, 0.1667, 0.2426], ["N", 0.3333, 0.5, 0.2426], ["N", 0.5, 0.8333, 0.2426], ["N", 0.5, 0.3333, 0.2426], ["N", 0.6667, 0.6667, 0.2426], ["N", 0.8333, 1.0, 0.2426], ["N", 0.6667, 0.1667, 0.2426], ["N", 0.8333, 0.5, 0.2426], ["N", 0.0, 0.8333, 0.2426], ["N", 1.0, 0.3333, 0.2426], ["H", 0.3333, 1.0, 0.265], ["H", 0.1667, 0.1667, 0.265], ["H", 0.3333, 0.5, 0.265], ["H", 0.5, 0.8333, 0.265], ["H", 0.6667, 0.6667, 0.265], ["H", 0.6667, 0.1667, 0.265], ["H", 0.8333, 0.5, 0.265], ["H", 0.0, 0.8333, 0.265], ["H", 1.0, 0.3333, 0.265], ["N", 0.644, 0.1613, 0.8087], ["O", 0.8332, 0.7475, 0.7627], ["Al", 0.3455, 0.9693, 0.8801], ["O", 0.7467, 0.6921, 0.9163], ["Ti", 0.0922, 0.9992, 0.8568], ["Al", 0.3943, 0.2516, 0.8867], ["O", 0.9108, 0.9971, 0.9126], ["O", 0.46, 0.4589, 0.6605], ["O", 0.5547, 0.3808, 0.9117], ["O", 0.6966, 0.0288, 0.9022], ["Al", 0.4855, 0.8054, 0.671], ["Al", 0.6595, 0.5242, 0.9393], ["Al", 0.6648, 0.1535, 0.7411], ["O", 0.3142, 0.9962, 0.7041], ["O", 0.5284, 0.5555, 0.9574], ["Al", 0.7711, 0.3338, 0.795], ["O", 0.9901, 0.8239, 0.8762], ["Ti", 0.068, 0.1501, 0.9343], ["Ti", 0.3753, 0.8182, 0.8336], ["Al", 0.1448, 0.2895, 0.8815], ["N", 0.9583, 0.4094, 0.8071], ["Al", 0.3241, 0.6531, 0.7734], ["O", 0.2264, 0.817, 0.8539], ["Al", 0.7234, 0.0809, 0.6765], ["Al", 0.098, 0.3894, 0.7898], ["Al", 0.6777, 0.5514, 0.8291], ["O", 0.7676, 0.4829, 0.8092], ["Ti", 0.515, 0.3318, 0.6767], ["N", 0.1737, 0.4976, 0.7566], ["O", 0.4175, 0.2161, 0.7833], ["O", 0.2476, 0.4689, 0.7064], ["O", 0.9273, 0.9706, 0.7288], ["Ti", 0.7101, 0.3826, 0.8851], ["Al", 0.0842, 0.7198, 0.8805], ["O", 0.7704, 0.0692, 0.8443], ["O", 0.1785, 0.1175, 0.7058], ["O", 0.259, 0.3994, 0.8045], ["O", 0.7486, 0.0821, 0.7594], ["Al", 0.6474, 0.1427, 0.8507], ["O", 0.4163, 0.1157, 0.9071], ["O", 0.4914, 0.6899, 0.7625], ["O", 0.3562, 0.6914, 0.9616], ["O", 0.2858, 0.6417, 0.8115], ["Al", 0.8328, 0.0281, 0.8796], ["O", 0.5, 0.4894, 0.8206], ["O", 0.1364, 0.4148, 0.8577], ["Ti", 0.3601, 0.8865, 0.7252], ["Ti", 0.7138, 0.0162, 0.805], ["Al", 0.9803, 0.8535, 0.7398], ["O", 0.9582, 0.5349, 0.656], ["O", 0.4762, 0.2734, 0.715], ["O", 0.7146, 0.3213, 0.7563], ["O", 0.9897, 0.9742, 0.96], ["Al", 0.1946, 0.8557, 0.7826], ["Al", 0.7511, 0.7926, 0.6789], ["O", 0.8337, 0.2309, 0.6557], ["Al", 0.5566, 0.8485, 0.8813], ["O", 0.2137, 0.2075, 0.9088], ["Ti", 0.6377, 0.676, 0.7498], ["O", 0.3407, 0.6492, 0.657], ["O", 0.4878, 0.8572, 0.7072], ["O", 0.6667, 0.7039, 0.7108], ["Al", 0.908, 0.0837, 0.7547], ["O", 0.4306, 0.687, 0.8568], ["O", 0.8473, 0.6451, 0.9603], ["O", 0.5461, 0.8767, 0.8079], ["O", 0.8126, 0.9856, 0.6808], ["O", 0.332, 0.3681, 0.8681], ["Ti", 0.8246, 0.3788, 0.6839], ["O", 0.3584, 0.1665, 0.9617], ["O", 0.9804, 0.4724, 0.9592], ["O", 0.1286, 0.2734, 0.9634], ["N", 0.6791, 0.8556, 0.9569], ["O", 0.5619, 0.2548, 0.8638], ["O", 0.6371, 0.3709, 0.9621], ["O", 0.0414, 0.2322, 0.771], ["O", 0.6528, 0.3312, 0.6543], ["O", 0.0011, 0.5823, 0.8519], ["Al", 0.6695, 0.0117, 0.9404], ["N", 0.5686, 0.4879, 0.7591], ["O", 0.9717, 0.4791, 0.7077], ["Al", 0.1477, 0.5445, 0.7202], ["O", 0.7184, 0.5446, 0.8673], ["O", 0.8489, 0.9701, 0.7889], ["O", 0.9834, 0.7617, 0.7087], ["N", 0.5015, 0.0066, 0.954], ["O", 0.5591, 0.9809, 0.6558], ["O", 0.4663, 0.7749, 0.9148], ["O", 0.2841, 0.2907, 0.7499], ["Al", 0.3037, 0.4758, 0.671], ["Ti", 0.5051, 0.1918, 0.9414], ["Al", 0.7923, 0.7301, 0.8758], ["O", 0.3606, 0.1699, 0.6574], ["Al", 0.9969, 0.6354, 0.9452], ["O", 0.7148, 0.4454, 0.7011], ["O", 0.2783, 0.0835, 0.8645], ["O", 0.8084, 0.3079, 0.8624], ["Ti", 0.9053, 0.8382, 0.8013], ["N", 0.7947, 0.7402, 0.8299], ["O", 0.0303, 0.7314, 0.7948], ["Al", 0.2119, 0.0263, 0.6764], ["O", 0.9796, 0.604, 0.9083], ["O", 0.7089, 0.1868, 0.7038], ["O", 0.2812, 0.7823, 0.7598], ["O", 0.0028, 0.2182, 0.7166], ["Ti", 0.2886, 0.125, 0.7377], ["O", 0.1619, 0.8515, 0.6582], ["O", 0.0168, 0.279, 0.9113], ["Al", 0.9982, 0.0823, 0.6956], ["Al", 0.1545, 0.331, 0.7379], ["Al", 0.9573, 0.5795, 0.8146], ["Al", 0.3365, 0.8219, 0.9384], ["Ti", 0.4103, 0.3772, 0.7835], ["O", 0.1644, 0.3403, 0.6542], ["O", 0.8362, 0.7252, 0.6574], ["O", 0.757, 0.3171, 0.9183], ["Ti", 0.0506, 0.694, 0.6831], ["O", 0.8199, 0.1657, 0.9576], ["O", 0.0759, 0.9709, 0.8189], ["O", 0.7148, 0.84, 0.8746], ["O", 0.2483, 0.8321, 0.9064], ["O", 0.1603, 0.7752, 0.9599], ["Al", 0.4755, 0.0948, 0.7905], ["O", 0.6121, 0.7712, 0.6555], ["O", 0.3404, 0.9425, 0.8056], ["Ti", 0.3435, 0.5067, 0.8399], ["O", 0.0208, 0.1189, 0.8642], ["N", 0.4954, 0.9632, 0.8622], ["O", 0.483, 0.0543, 0.7507], ["O", 0.2042, 0.7114, 0.704], ["Al", 0.9055, 0.321, 0.9341], ["Al", 0.8323, 0.8553, 0.9379], ["Al", 0.5091, 0.7018, 0.9448], ["O", 0.0551, 0.0264, 0.6607], ["Al", 0.6308, 0.3971, 0.7362], ["Al", 0.9798, 0.4115, 0.8486], ["N", 0.1604, 0.9595, 0.7557]]}, "definitions": "The barrier for holes is the channel's valence edge less the insulator's, and that for electrons is the insulator's conduction edge less the channel's. By our own rule, the glass's valence edge passes over one filled level for every 20 anions, which in oxides usually puts it 0.2 to 0.7 eV under the highest, and with nitrogen can put it further. Its conduction edge passes over up to as many empty levels that are spread over fewer than ten atoms.", "run_times": ["r²SCAN and HSE06 on the channel's crystal (4 atoms): 11 s on 16 vCPUs (Intel Xeon).", "melt, quench and vibrations of the glass with PET-MAD, 6 runs (121 atoms): 2,040 to 2,513 s each on 4 vCPUs (AMD EPYC).", "r²SCAN relaxation of the glass in the DFT code, 6 runs (121 atoms): 172 to 491 s each on 16 vCPUs (AMD EPYC, Intel Xeon).", "levels of the glass in the DFT code, once with HSE06 and twice with dielectric-dependent PBE0, 6 runs (121 atoms): 249 to 931 s each on 16 vCPUs (AMD EPYC, Intel Xeon).", "melt and quench of the insulator on the channel with PET-MAD, 10 runs (305 atoms): 1,387 to 2,086 s each on 16 vCPUs (AMD EPYC, Intel Xeon).", "r²SCAN relaxation of the stack in the DFT code, 10 runs (395 atoms): 350 to 659 s each on 16 vCPUs (AMD EPYC, Intel Xeon)."]}